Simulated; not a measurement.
{"formula": "RbScAs2O7", "space_group": "P2_1/c", "property": "Bader charges", "method": {"name": "r²SCAN, with Bader's analysis of the density", "program": "our DFT code", "known_error": "In our tests on over 100 crystals, our DFT code's and VASP's mean charges of an element differed by 0.01 e in the median, and by about 0.3 e at most, in perchlorates, where our DFT code's match a calculation with all the electrons."}, "notes": ["Sites are numbered by element in the order of the structure's list, and are given only where an element's atoms differ by 0.05 e or more.", "A Bader charge is not an oxidation state: in a salt it's usually smaller, and in an alloy it also counts how the atoms share the space.", "Our own script averages the atoms' charges, and gives any maximum of the density on a bond between two like atoms of a non-metal or metalloid to those atoms.", "The remaining notes are on the crystal's structure and ground state.", "The gap in r²SCAN is typically 20 to 30% too narrow, by our tests."], "values": {"mean_charges_e": {"Rb": 0.9, "Sc": 2.21, "As": 2.85, "O": -1.26}, "charges_of_unlike_sites_e": {"O1": -1.27, "O2": -1.27, "O3": -1.26, "O4": -1.27, "O5": -1.21, "O6": -1.27, "O7": -1.26}, "mean_basin_volumes_Å3": {"Rb": 27.1, "Sc": 8.4, "As": 7.9, "O": 17.1}}, "structure": {"cell": {"a": 7.838, "b": 10.666, "c": 8.811, "beta": 106.53}, "sites": [["Rb", "4e", 0.1701, 0.1781, 0.0502], ["Sc", "4e", 0.2353, 0.5991, 0.2654], ["As", "4e", 0.1375, 0.5931, 0.8355], ["As", "4e", 0.4422, 0.6383, 0.6922], ["O", "4e", 0.0007, 0.0114, 0.2221], ["O", "4e", 0.086, 0.7353, 0.756], ["O", "4e", 0.1464, 0.5887, 0.0244], ["O", "4e", 0.3074, 0.6087, 0.5127], ["O", "4e", 0.3507, 0.5521, 0.8221], ["O", "4e", 0.3534, 0.0808, 0.7782], ["O", "4e", 0.4523, 0.7124, 0.2523]], "relaxed_in": "r²SCAN", "starting_structure": "a measured one from the Crystallography Open Database"}, "ground_state": {"method": "r²SCAN", "program": "our DFT code", "energy_above_hull_meV_per_atom": 0, "magnetic_order": "none"}, "notes_on_the_results": {"notes": ["The basins leave out 3% of the cell, where the density is under 0.001 electrons per bohr³."]}, "run_times": {"this_property": ["Our DFT code, r²SCAN single point with Bader charges (44 atoms, 60 k-points): 35 s on 16 vCPUs (AMD EPYC)."]}}